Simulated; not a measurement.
{"formula": "YZrAs2", "space_group": "R-3m", "property": "surface energy and work function", "of": {"face": "(1 0 -1 1)", "termination": "half a plane of Y, with As at 0.83 Å beneath it as cut"}, "method": {"name": "r²SCAN on a slab", "program": "dft", "known_error": "In our r²SCAN tests, work functions were 0.2 eV too low on average and up to 0.7 (37 faces of 16 crystals), and five elements' mean surface energies within 21% of measurement; compounds' are untested."}, "notes": ["The surface stress is rough: in our test on one face of a metal, it went from 0.8 to 1.9 N/m with the mesh and the thickness.", "The cut leaves half of one plane on each side, and a face that ends in a whole plane can have very different values.", "The cut breaks 11.4 Y–As (2.87 Å) and 7.6 Zr–As (2.76 Å) bonds per nm², for the two new faces together.", "The slab is bare and stoichiometric. A learned potential (PET-OMat) chose its cut and starting positions, from which r²SCAN relaxed it. A reconstruction may have been missed, and no other thickness was tried."], "structure": {"cell": {"a": 3.961, "c": 19.627}, "sites": [["Y", "3a", 0, 0, 0], ["Zr", "3b", 0, 0, 0.5], ["As", "6c", 0, 0, 0.2454]], "relaxed_in": "r²SCAN", "starting_structure": "a calculated one from the Alexandria database", "slab": {"atoms": 40, "thickness_A": 16.9, "surface_cell": {"a": 6.93, "b": 7.92, "gamma": 73.4}}}, "values": {"surface_energy_J_per_m2": 1.34, "work_function_eV": 2.6, "tensile_surface_stress_averaged_over_directions_N_per_m": 0.6, "outer_atoms_move_out_from_slab_middle_A": {"Y": -0.21}}, "ground_state": {"method": "r²SCAN", "program": "dft", "energy_above_hull_meV_per_atom": 26, "magnetic_order": "none"}, "notes_on_the_results": {"notes": ["Another cut of this face gives 1.5 J/m², as the mean of its two sides."]}, "run_times": {"this_property": ["The learned potential PET-OMat, first guess at the structure, which DFT may not use (4 atoms): 8 s on 4 vCPUs (Intel Xeon).", "The learned potential PET-OMat, screening and relaxations of candidate slabs, 3 runs (at most 112 atoms): from 20 s (1 face) to 65 s (13 faces) on 16 vCPUs (AMD EPYC), summing to 2.1 min.", "r²SCAN relaxation in a fixed cell, 4 runs (cell with vacuum): from 22 s (16 atoms, 60 k-points, 5 steps) to 1.9 min (24 atoms, 50 k-points, 5 steps) on 16 vCPUs, summing to 5.3 min.", "r²SCAN single point, 6 runs: from 32 s (8 atoms, 1,120 k-points) to 1.8 min (40 atoms, 56 k-points, cell with vacuum) on 16 vCPUs (Intel Xeon), summing to 5.9 min.", "r²SCAN single point, 2 runs (4 atoms): 59 s (2,352 k-points) and 71 s (2,240 k-points) on 4 vCPUs (Intel Xeon).", "Together these used 3.7 vCPU-hours.", "These runs were for 4 cuts of its faces together."]}}